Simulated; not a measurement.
{"formula": "K6VP4", "space_group": "P6_3mc", "property": "orbital make-up of the electronic states", "method": {"name": "r²SCAN+rVV10, with Löwdin's projections of the states", "program": "our DFT code", "known_error": "In our tests on 61 crystals, our DFT code and VASP agreed within 0.05 eV on a centre and 1 point on a share nine times in ten, but another choice of orbitals often changes a share by 10 to 60% of itself, and typically moves a centre by 0.1 eV, or by 0.3 for an early metal's d and 0.7 for a metal's p."}, "notes": ["Our DFT code projects the states on free atoms' orbitals, made orthogonal by Löwdin's method, and our own script averages over energy, so counts and shares are approximate.", "A shell's centre is the mean energy of the middle 80% of its filled states, over all its element's atoms, and its marks are the means around their 10% and 90% points. Its count includes its share of the bonds, so a formally empty shell has one too.", "Energies are from the Fermi level, and states are counted down to −17 eV. A shell may have gaps between its marks, so its centre is a mean and needn't be a level. Weight in a distant band can pull a mark far out, and the centre too.", "Densities of states are of both spins, and are converged to about 5%, except beside narrow peaks and in dips. Those at the Fermi level are averaged over about 0.1 eV, so beside a steep edge they take in its tail.", "The empty d shell of K isn't projected on, though those of Ca, Sr and Ba are. So the other atoms' figures take in part of that weight, and can read up to about a fifth higher than they would beside one of those three.", "The rest of the states lies in shells that aren't named, such as most elements' outer s, or in no orbital, as between the atoms. Most metals' empty p shells aren't projected on, so their neighbours' counts and shares take in part of that weight.", "The remaining notes are on the crystal's structure and ground state.", "r²SCAN+rVV10 can give a metal moments that are too large, or that the real one lacks, and can choose the wrong order."], "values": {"filled_shells": {"K 3p": {"electrons_per_atom": 6.0, "centre_eV": -14.43, "lower_mark_eV": -14.8, "upper_mark_eV": -14.1}, "V 3d": {"electrons_per_atom": 3.8, "centre_eV": -1.7, "lower_mark_eV": null, "upper_mark_eV": -1.4}, "P 3p": {"electrons_per_atom": 4.3, "centre_eV": -1.37, "lower_mark_eV": -2.2, "upper_mark_eV": -0.2}}, "states_at_the_fermi_level_per_eV_per_atom": 0.88, "mean_states_per_eV_per_atom_in_ranges_from_the_fermi_level": {"−1.5 to 0 eV": 0.64, "−0.3 to 0 eV": 0.68, "0 to 0.3 eV": 0.29, "0 to 1.5 eV": 0.17}, "shares_at_the_fermi_level_percent": {"P 3p": 91, "the rest": 8}, "states_at_the_fermi_level_per_eV_per_atom_of_its_element": {"V 3d": 0.046, "P 3p": 2.22}}, "structure": {"cell": {"a": 9.959, "c": 7.888}, "sites": [["K", "6c", 0.1445, 0.8555, 0], ["K", "6c", 0.4688, 0.5312, 0.3132], ["V", "2b", "1/3", "2/3", 0.7027], ["P", "2b", "1/3", "2/3", 0.9887], ["P", "6c", 0.2068, 0.7932, 0.6149]], "relaxed_in": "r²SCAN+rVV10", "starting_structure": "a calculated one from the Alexandria database"}, "ground_state": {"method": "r²SCAN+rVV10", "program": "our DFT code", "energy_above_hull_meV_per_atom": 22, "magnetic_order": "ferromagnetic"}, "notes_on_the_results": {"notes": ["Part of V 3d lies far down, among the s bands, which pull its lower mark down to −3.7 eV, so that isn't given as a value.", "Within 1.5 eV of the Fermi level the density of states, per eV and atom and averaged over about 0.1 eV, is highest (2.47) at the lower end of that range. Unaveraged, it is under 0.002, as in a gap or a very light band, from about +0.13 to +0.98 eV.", "The remaining notes are on the crystal's structure and ground state.", "The ground state's Fermi level lies about 0.1 eV below a gap of about 0.9 eV, with 2 holes between them for every 22 atoms."]}, "run_times": {"this_property": ["Our DFT code, r²SCAN+rVV10 single point with density of states (22 atoms, 80 k-points, 576-point k-mesh for the density of states, spin-polarised): 5.1 min on 16 vCPUs (Intel Xeon)."]}}